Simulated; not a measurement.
{"material": "amorphous Y₂Zr₂O₇ on Ge", "family": "amorphous insulators on silicon, germanium and other cubic channels", "design": {"channel": "Ge", "host": "Zr", "guest": "Y", "share": 0.5, "nitrogen": 0}, "what": "one cell of amorphous Y₂Zr₂O₇", "formula": "Y18Zr18O63", "method": "Quenched from the melt with the learned potential PET-MAD, which also gave the vibrations, and relaxed with its cell in r²SCAN (our DFT code). The gap with vibrations is from one snapshot, so its difference from the gap at rest is noisy. A gap is at Γ. It passes over one filled level for every 20 anions, and up to as many empty ones that are spread over fewer than ten atoms. The optical permittivity is from r²SCAN in VASP.", "check_against_measurements": {"summary": "This method failed its check, against internal photoemission from one group on 12 channels and photoemission from seven groups on silicon. Between channels, a change in the insulator's conduction edge over the channel's valence edge was 0.68 eV off (root mean square), where 0.5 was allowed and predicting no change gives 0.70. A change of insulator was 0.69 eV off for electrons, against 0.64, and 0.87 for holes, against 0.92. Without silica, both were about twice as far off as predicting no change. Against internal photoemission, the conduction edges of insulators other than silica lay 0.5 eV too low on silicon, on average, and 0.5 eV too high on germanium. Barriers for holes were 0.7 eV too high on average, and Al₂O₃'s and HfO₂'s on silicon 0.9 to 2.3 eV too high. Nine of the alloy channels weren't compared, SiGe among them. The channel's gap, which the barrier for electrons subtracts, is unchecked, as are the density, the permittivity and the bonds.", "properties": {}}, "caveats": ["By our own rule, a cell is partly crystallised if its cations' strongest Bragg peak is over half a perfect crystal's. Glassy ones have 0.15 to 0.4 of it, and some lie between.", "The hybrid's gaps of these glasses can miss those of real films by about 2 eV either way. Silica's is 9.9 eV against a measured 8.9 (Afanas'ev and Stesmans, 2000)."], "quench_ps": 14.1, "partly_crystallised": false, "density_g_cm3": 5.109, "optical_permittivity_zz": 4.058, "gap_ev": {"r2scan": 4.194, "hse06": 5.228, "dielectric_dependent_pbe0": 5.953, "dielectric_dependent_pbe0_with_vibrations": 5.486}, "cations": {"Y": {"anions_around": 6.667, "median_bond_angstrom": 2.301}, "Zr": {"anions_around": 6.111, "median_bond_angstrom": 2.106}}, "largest_force_left_ev_angstrom": 0.038, "structure_from_learned_potential": {"lattice_angstrom": [[11.145, 0.0, 0.0], [0.0, 11.145, 0.0], [0.0, 0.0, 11.145]], "sites_fractional": [["Zr", 0.4902, 0.3136, 0.4431], ["Zr", 0.5157, 0.1816, 0.7063], ["O", 0.8901, 0.3254, 0.6027], ["Y", 0.2092, 0.3367, 0.2423], ["Y", 0.463, 0.704, 0.8559], ["O", 0.3443, 0.5499, 0.9215], ["Zr", 0.4475, 0.5421, 0.2515], ["Y", 0.7566, 0.0899, 0.2498], ["O", 0.2349, 0.1499, 0.1828], ["O", 0.2057, 0.8929, 0.2511], ["Zr", 0.7263, 0.9896, 0.757], ["O", 0.395, 0.0411, 0.0214], ["O", 0.2821, 0.5156, 0.1846], ["Y", 0.746, 0.2427, 0.9508], ["O", 0.4056, 0.7221, 0.2252], ["O", 0.0282, 0.5373, 0.1389], ["O", 0.8192, 0.7087, 0.0419], ["Zr", 0.9631, 0.3742, 0.1045], ["O", 0.9613, 0.7575, 0.6264], ["O", 0.1264, 0.1978, 0.4399], ["Y", 0.335, 0.942, 0.7155], ["Zr", 0.5663, 0.979, 0.9932], ["O", 0.9519, 0.8449, 0.8735], ["O", 0.697, 0.9324, 0.126], ["O", 0.5486, 0.0331, 0.8169], ["O", 0.3922, 0.2833, 0.0266], ["O", 0.4264, 0.1434, 0.5385], ["O", 0.4888, 0.5722, 0.6996], ["Y", 0.2266, 0.229, 0.6109], ["O", 0.3372, 0.1383, 0.7609], ["Zr", 0.996, 0.3291, 0.4456], ["O", 0.0868, 0.5515, 0.8665], ["Y", 0.2919, 0.8735, 0.0693], ["O", 0.0979, 0.1997, 0.7841], ["Y", 0.0191, 0.6179, 0.3134], ["Zr", 0.78, 0.1906, 0.5737], ["Zr", 0.5287, 0.0109, 0.443], ["Zr", 0.8529, 0.8901, 0.0295], ["O", 0.787, 0.4188, 0.1142], ["Y", 0.5854, 0.8169, 0.2362], ["O", 0.4456, 0.9728, 0.278], ["O", 0.2078, 0.6966, 0.6585], ["Zr", 0.1852, 0.5462, 0.0233], ["Zr", 0.7358, 0.5595, 0.3813], ["Y", 0.4396, 0.159, 0.1829], ["Zr", 0.017, 0.0412, 0.8184], ["O", 0.4828, 0.34, 0.7762], ["O", 0.291, 0.9093, 0.5156], ["O", 0.6369, 0.0573, 0.5944], ["O", 0.1635, 0.7075, 0.418], ["O", 0.1468, 0.3535, 0.0427], ["O", 0.6239, 0.3062, 0.5744], ["O", 0.0069, 0.2709, 0.2438], ["O", 0.1301, 0.9381, 0.7106], ["O", 0.8369, 0.5196, 0.7607], ["O", 0.5741, 0.4622, 0.3743], ["Zr", 0.5171, 0.6875, 0.5671], ["Y", 0.9928, 0.4013, 0.7717], ["O", 0.127, 0.0143, 0.9575], ["O", 0.4793, 0.8131, 0.6887], ["Zr", 0.3182, 0.8073, 0.3638], ["O", 0.167, 0.723, 0.0313], ["O", 0.6819, 0.6062, 0.5483], ["O", 0.4947, 0.8201, 0.035], ["O", 0.7323, 0.8359, 0.6636], ["O", 0.7052, 0.8782, 0.9014], ["O", 0.7032, 0.2024, 0.7652], ["O", 0.8843, 0.4655, 0.3695], ["O", 0.3483, 0.3705, 0.5358], ["O", 0.6279, 0.1443, 0.0829], ["O", 0.6494, 0.6307, 0.2313], ["O", 0.6472, 0.6314, 0.8807], ["O", 0.5756, 0.1659, 0.3471], ["O", 0.8753, 0.0515, 0.6608], ["O", 0.0119, 0.9278, 0.4394], ["O", 0.8476, 0.056, 0.9097], ["O", 0.4029, 0.335, 0.2824], ["Y", 0.8358, 0.8573, 0.4958], ["Y", 0.2352, 0.177, 0.9611], ["O", 0.3917, 0.6233, 0.4431], ["O", 0.1194, 0.4591, 0.3837], ["O", 0.6974, 0.9529, 0.3729], ["O", 0.6483, 0.4091, 0.9223], ["Y", 0.6546, 0.46, 0.7195], ["O", 0.9256, 0.3091, 0.9402], ["Y", 0.8178, 0.711, 0.7923], ["Y", 0.0836, 0.0503, 0.2874], ["Zr", 0.1108, 0.8284, 0.5579], ["Y", 0.1256, 0.7476, 0.8333], ["O", 0.5237, 0.512, 0.0895], ["O", 0.1121, 0.3908, 0.6091], ["O", 0.8521, 0.1846, 0.4098], ["O", 0.514, 0.8225, 0.4337], ["Y", 0.2328, 0.539, 0.5399], ["O", 0.306, 0.83, 0.8687], ["O", 0.8459, 0.7062, 0.3678], ["Zr", 0.4624, 0.4136, 0.9414], ["Zr", 0.6997, 0.5638, 0.046], ["O", 0.9214, 0.9991, 0.1705]]}, "structure_after_r2scan": {"lattice_angstrom": [[11.267, 0.019, -0.069], [0.019, 11.148, -0.264], [-0.069, -0.264, 11.006]], "sites_fractional": [["Zr", 0.4934, 0.3189, 0.443], ["Zr", 0.5154, 0.1801, 0.7028], ["O", 0.8974, 0.3177, 0.607], ["Y", 0.2126, 0.3394, 0.2456], ["Y", 0.4554, 0.6945, 0.8551], ["O", 0.3392, 0.5408, 0.9187], ["Zr", 0.4516, 0.5455, 0.2557], ["Y", 0.7559, 0.0915, 0.2453], ["O", 0.2388, 0.1505, 0.1811], ["O", 0.2133, 0.8949, 0.2609], ["Zr", 0.7216, 0.9897, 0.7512], ["O", 0.3961, 0.0348, 0.0143], ["O", 0.2859, 0.516, 0.1889], ["Y", 0.746, 0.2436, 0.952], ["O", 0.4072, 0.7258, 0.2247], ["O", 0.0316, 0.5395, 0.1452], ["O", 0.8072, 0.7112, 0.0528], ["Zr", 0.9662, 0.3752, 0.1053], ["O", 0.9541, 0.757, 0.6131], ["O", 0.1264, 0.1953, 0.4383], ["Y", 0.3322, 0.9392, 0.728], ["Zr", 0.5677, 0.9752, 0.9879], ["O", 0.9438, 0.8331, 0.8705], ["O", 0.6954, 0.9352, 0.1211], ["O", 0.5491, 0.0364, 0.8139], ["O", 0.3914, 0.2802, 0.0234], ["O", 0.4275, 0.1486, 0.5312], ["O", 0.4819, 0.5738, 0.6836], ["Y", 0.2305, 0.2297, 0.6087], ["O", 0.3391, 0.1382, 0.7577], ["Zr", 0.9986, 0.328, 0.4483], ["O", 0.086, 0.5531, 0.8731], ["Y", 0.3101, 0.868, 0.0849], ["O", 0.099, 0.1977, 0.7821], ["Y", 0.0155, 0.6158, 0.3255], ["Zr", 0.7803, 0.1914, 0.573], ["Zr", 0.53, 0.0172, 0.4335], ["Zr", 0.8487, 0.8848, 0.0255], ["O", 0.7914, 0.425, 0.1134], ["Y", 0.5902, 0.8158, 0.2306], ["O", 0.4543, 0.9751, 0.263], ["O", 0.2012, 0.6974, 0.6664], ["Zr", 0.1859, 0.5475, 0.0293], ["Zr", 0.7379, 0.5603, 0.3878], ["Y", 0.4426, 0.1608, 0.1772], ["Zr", 0.0106, 0.047, 0.8179], ["O", 0.4817, 0.3433, 0.7696], ["O", 0.2868, 0.9066, 0.5274], ["O", 0.6338, 0.0596, 0.5892], ["O", 0.167, 0.7041, 0.4217], ["O", 0.1473, 0.3532, 0.0445], ["O", 0.6287, 0.3076, 0.5728], ["O", 0.008, 0.2736, 0.2434], ["O", 0.1263, 0.9344, 0.7205], ["O", 0.8371, 0.5153, 0.7651], ["O", 0.5749, 0.4682, 0.3826], ["Zr", 0.5283, 0.6976, 0.5693], ["Y", 0.9948, 0.4001, 0.7756], ["O", 0.1114, 0.0226, 0.9604], ["O", 0.478, 0.8123, 0.7003], ["Zr", 0.3175, 0.8015, 0.3733], ["O", 0.1753, 0.7242, 0.0415], ["O", 0.6907, 0.6069, 0.5616], ["O", 0.5027, 0.8149, 0.0327], ["O", 0.7213, 0.8371, 0.6448], ["O", 0.7028, 0.8742, 0.89], ["O", 0.7025, 0.2015, 0.7632], ["O", 0.8857, 0.4654, 0.381], ["O", 0.346, 0.3701, 0.5293], ["O", 0.6277, 0.1454, 0.0779], ["O", 0.6445, 0.6275, 0.2395], ["O", 0.6426, 0.6262, 0.8717], ["O", 0.5781, 0.1715, 0.3432], ["O", 0.8695, 0.0446, 0.652], ["O", 0.0184, 0.9262, 0.4379], ["O", 0.842, 0.0542, 0.905], ["O", 0.4086, 0.34, 0.2791], ["Y", 0.8392, 0.8715, 0.4883], ["Y", 0.2324, 0.1741, 0.9621], ["O", 0.3951, 0.6284, 0.4424], ["O", 0.1201, 0.4585, 0.3894], ["O", 0.6964, 0.9549, 0.366], ["O", 0.6451, 0.4063, 0.9239], ["Y", 0.6499, 0.4632, 0.7232], ["O", 0.9261, 0.3036, 0.939], ["Y", 0.8133, 0.7082, 0.766], ["Y", 0.0861, 0.047, 0.2848], ["Zr", 0.1078, 0.8275, 0.5625], ["Y", 0.1238, 0.7498, 0.8457], ["O", 0.5212, 0.5211, 0.0846], ["O", 0.116, 0.3916, 0.613], ["O", 0.8529, 0.181, 0.4078], ["O", 0.5104, 0.83, 0.4353], ["Y", 0.2399, 0.5398, 0.5454], ["O", 0.3054, 0.827, 0.8784], ["O", 0.8417, 0.7064, 0.3682], ["Zr", 0.4592, 0.4097, 0.9426], ["Zr", 0.6972, 0.5634, 0.043], ["O", 0.9194, 0.9943, 0.1706]]}, "run_times": ["r²SCAN and HSE06 on the channel's crystal in our DFT code (8 atoms): 44 s on 16 vCPUs (Intel Xeon).", "melt, quench and vibrations of the glass with PET-MAD, 6 runs (99 atoms): 1,968 to 2,516 s each on 4 vCPUs (AMD EPYC).", "r²SCAN relaxation of the glass in our DFT code, 6 runs (99 atoms): 97 to 996 s each on 16 vCPUs (AMD EPYC, Intel Xeon).", "levels of the glass in our DFT code, once with HSE06 and twice with dielectric-dependent PBE0, 6 runs (99 atoms): 216 to 471 s each on 16 vCPUs (AMD EPYC, Intel Xeon).", "melt and quench of the insulator on the channel with PET-MAD, 10 runs (225 atoms): 667 to 1,393 s each on 16 vCPUs (AMD EPYC, Intel Xeon).", "r²SCAN relaxation of the stack in our DFT code, 10 runs (225 atoms): 245 to 589 s each on 16 vCPUs (AMD EPYC, Intel Xeon)."]}